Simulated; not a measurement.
{"formula": "BaMnPF", "space_group": "P4/nmm", "property": "dielectric response", "method": {"name": "r²SCAN finite displacements for the vibrations and the Born charges, by forces and Berry phases, and HSE06 perturbation theory for the electronic permittivity, at 0 K, in its magnetic order", "program": "dft", "known_error": "In our tests of this method on magnetic insulators in which HSE06 gave a value, most of them with a U, the electronic permittivity was typically 5% from the measured one (12 crystals, whose mean errors reached 10%), and the static one typically 7% (15, many measured at room temperature, whose mean errors reached 21%)."}, "notes": ["Perturbation theory here doesn't take r²SCAN with spin, so the electronic permittivity is HSE06's, on the same structure.", "The indices and the reflectance, at normal incidence, hold well below the gap and above the vibrations, and the polarisability is by Clausius and Mossotti's relation. A single permittivity is a mean over directions, and the single index and the reflectance follow from the mean electronic permittivity. The principal indices are listed lowest first, and the birefringence is their spread.", "Tensors have x along a and y in the plane of a and b, and a Born tensor is that of the atom at its site's listed position, with a row for each direction of the field.", "The listed frequencies are harmonic, at Γ and transverse, with each degenerate set given once. Stability away from Γ wasn't calculated.", "The remaining notes are on the crystal's structure and ground state.", "r²SCAN can choose the wrong magnetic order, or give one to a crystal that really has none."], "caution": "Some of these results are doubtful; see the notes after them.", "structure": {"origin_choice": 2, "cell": {"a": 4.166, "c": 9.523}, "sites": [["Ba", "2c", 0.25, 0.25, 0.3329], ["Mn", "2a", 0.75, 0.25, 0], ["P", "2c", 0.25, 0.25, 0.8593], ["F", "2b", 0.75, 0.25, 0.5]], "relaxed_in": "r²SCAN", "starting_structure": "a measured one from the Crystallography Open Database"}, "values": {"static_permittivity": 12.2, "electronic_permittivity": 5.86, "ionic_permittivity": 6.35, "refractive_index": 2.42, "principal_refractive_indices": [2.056, 2.585, 2.585], "birefringence": 0.529, "reflectance_below_the_gap": 0.173, "electronic_polarisability_Å3_per_formula_unit": 12.2, "static_permittivity_tensor": [[12.9, 0, 0], [0, 12.9, 0], [0, 0, 10.8]], "electronic_permittivity_tensor": [[6.68, 0, 0], [0, 6.68, 0], [0, 0, 4.23]], "born_charges_e": [{"site": "Ba", "mean": 2.96, "tensor": [[2.64, 0, 0], [0, 2.64, 0], [0, 0, 3.6]]}, {"site": "Mn", "mean": 1.07, "tensor": [[1.56, 0, 0], [0, 1.56, 0], [0, 0, 0.11]]}, {"site": "P", "mean": -2.29, "tensor": [[-2.81, 0, 0], [0, -2.81, 0], [0, 0, -1.23]]}, {"site": "F", "mean": -1.75, "tensor": [[-1.38, 0, 0], [0, -1.38, 0], [0, 0, -2.48]]}], "infrared_active_frequencies_cm-1": [76, 108, 208, 259, 273, 319], "permittivity_that_each_adds": [1.3, 1.02, 1.33, 1.12, 1.52, 0.05], "other_optical_frequencies_cm-1": [83, 143, 159, 166, 209, 267, 269, 271], "highest_polar_longitudinal_frequency_cm-1": 365}, "ground_state": {"method": "r²SCAN", "program": "dft", "energy_above_hull_meV_per_atom": 0, "magnetic_order": "antiferromagnetic"}, "notes_on_the_results": {"notes": ["Of the 6.35 that the ions add to the mean permittivity, 1.52 comes from the vibration at 273 cm⁻¹ (kinetic energy 69% P and 31% Mn), 1.33 from that at 208 cm⁻¹ (88% F and 12% Ba) and 1.30 from that at 76 cm⁻¹ (46% Mn, 31% Ba and 19% P). The polar vibrations' mean frequency, weighted by what each adds and taken over inverse squares, is 129 cm⁻¹.", "The lowest optical vibration's kinetic energy is 46% Mn, 31% Ba and 19% P, and the highest one's 51% P, 26% F and 21% Mn.", "Where the gap without exact exchange is narrow or closed, as it is here, HSE06's electronic permittivity can be far off.", "Whether it has a gap depends on its magnetic state, since it is a metal in at least one other that was tried.", "The structure's symmetry forbids piezoelectricity.", "For comparison, the crystal was relaxed again and calculated wholly in PBEsol, with a U of 3.9 eV on Mn. Its volume there is 0.1% larger. That gives a mean electronic permittivity of 6.48 and a static one of 13.8, with the lowest vibration at 73 cm⁻¹. That relaxation, and any run in PBEsol with phonons or Berry phases, count in this record's times, but not in its values.", "The remaining notes are on the crystal's structure and ground state.", "Without a U, the gap in r²SCAN of a compound with moments on an open d shell can be several times too narrow."]}, "run_times": {"this_property": ["r²SCAN finite-difference Γ-point phonons with their ground state (8 atoms, 128 k-points, spin-polarised): 3.0 min on 16 vCPUs (AMD EPYC).", "r²SCAN single point with Berry-phase polarisation, 7 runs (8 atoms, 324 k-points, spin-polarised): 85 s to 3.7 min each on 4 vCPUs (AMD EPYC), summing to 17 min.", "r²SCAN single point with Berry-phase polarisation, 4 runs (8 atoms, 324 k-points, spin-polarised): 50 to 67 s each on 16 vCPUs (AMD EPYC), summing to 4.0 min.", "HSE06 single point (8 atoms, 64 k-points, spin-polarised): 33 s on 16 vCPUs (AMD EPYC).", "HSE06 DFPT permittivity and Born charges with their ground state (8 atoms, 64 k-points, 240-point k-mesh for the field's response in a reduced basis, 3×3×3 k-mesh for the exact exchange in that response, spin-polarised): 22 min on 32 vCPUs (AMD EPYC).", "PBEsol+U single point, 2 runs (8 atoms, spin-polarised): 10 s (64 k-points) and 24 s (256 k-points) on 4 vCPUs (AMD EPYC).", "PBEsol+U relaxation (8 atoms, 64 k-points, spin-polarised, 6 steps): 26 s on 4 vCPUs (AMD EPYC).", "PBEsol+U single point with band energies, 2 runs (8 atoms, 256 k-points, spin-polarised): 21 s (bands at 3 k-points) and 38 s (bands at 58 k-points) on 4 vCPUs (AMD EPYC).", "PBEsol+U DFPT Γ-point phonons, permittivity and Born charges with their ground state (8 atoms, 128 k-points, 128-point k-mesh for the field's response in a reduced basis, spin-polarised): 2.6 min on 16 vCPUs (AMD EPYC).", "Together these used 16 vCPU-hours."]}}